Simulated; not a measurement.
{"formula": "Y6SiS4", "space_group": "Cmcm", "property": "plasma frequency and Fermi velocity", "method": {"name": "r²SCAN", "program": "The DFT code and BoltzTraP2 26.3.1", "known_error": "In our tests on 28 metals, its plasma frequencies missed the measured ones by 13% in the median and were mostly too high, most of all in the magnets Fe and FeSn, at 1.7 and 2.6 times the measured."}, "notes": ["BoltzTraP2 interpolated the bands from 603 irreducible k-points. The sums over the Fermi surface are at 300 K, without spin–orbit coupling. The plasma frequency is Drude's, unscreened. All electrons are taken to have one mean free path λ, which isn't calculated. Correlations that make electrons heavier are left out.", "These are the figures of the magnetic order that is given, and can change much with that order."], "caution": "The crystal's structure or ground state is in some doubt; see the notes after the results.", "structure": {"cell": {"a": 3.95, "b": 12.775, "c": 19.765}, "sites": [["Y", "4a", 0, 0, 0], ["Y", "4c", 0, 0.1698, 0.25], ["Y", "8f", 0, 0.2712, 0.5902], ["Y", "8f", 0, 0.4488, 0.1654], ["Si", "4c", 0, 0.8323, 0.25], ["S", "8f", 0, 0.0886, 0.1241], ["S", "8f", 0, 0.3606, 0.0387]], "relaxed_in": "r²SCAN", "starting_structure": "a calculated one from the Alexandria database"}, "values": {"plasma_frequency_eV": 2.41, "rms_fermi_velocity_1e5_m_per_s": 3.01, "resistivity_times_mean_free_path_1e-16_ohm_m2": 28.1, "lowest_plasma_frequency_eV": 2.3, "highest_plasma_frequency_eV": 2.55, "resistivity_times_mean_free_path_along_best_axis_1e-16_ohm_m2": 27.4, "resistivity_times_mean_free_path_along_worst_axis_1e-16_ohm_m2": 29.1, "spin_polarisation_of_current_percent": -5}, "ground_state": {"method": "r²SCAN", "program": "dft", "energy_above_hull_meV_per_atom": 27, "magnetic_order": "ferromagnetic", "kind_of_order_is_decided_in_this_method": false}, "notes_on_the_results": {"notes": ["The plasma frequency is 2.55 eV along b, 2.38 along a and 2.30 along c, with a root mean square of 2.41.", "The resistivity times λ is 27.4 × 10⁻¹⁶ Ω m² along c, 27.9 along b and 29.1 along a, with a harmonic mean of 28.1.", "The mean plasma frequency is 1.66 eV for the majority spin and 1.74 eV for the minority spin, which add in squares. In these sums the two spins have 0.30 and 0.26 states per eV and atom, with root-mean-square velocities of 2.84 and 3.19 × 10⁵ m/s. With one relaxation time, the current's spin polarisation is 5%, in favour of the minority spin.", "The remaining notes are on the crystal's structure and ground state.", "DFT often gives a metal weak moments that the real one lacks, so this one's may not be real."]}, "run_times": {"this_property": ["r²SCAN single point with band energies, 7 runs (22 atoms, 216 k-points, spin-polarised): from 62 s (bands at 44 k-points) to 2.1 min (bands at 603 k-points) on 16 vCPUs (AMD EPYC), summing to 11 min.", "BoltzTraP2, band interpolation and Boltzmann transport, 4 runs (22 atoms): from 3 s (18 bands, 44 irreducible k-points) to 5 s (19 bands, 603 irreducible k-points) on 4 vCPUs, summing to 16 s.", "Together these used 2.9 vCPU-hours."]}}